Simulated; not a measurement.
{"formula": "K2Ag2TeSe4", "space_group": "C2/m", "property": "electric field gradients and quadrupole couplings", "method": {"name": "r²SCAN+rVV10", "program": "dft", "known_error": "In our tests on 74 crystals, 83 quadrupole couplings of various elements lay typically 10% from the measured ones, and within 25% four times in five, though small ones can be far off."}, "notes": ["The gradients are for atoms at rest. Vzz is the tensor's principal value of largest size. A coupling is the size of eQVzz/h, for the isotope's tabulated quadrupole moment Q (Stone, IAEA, INDC(NDS)-0833, 2021). A site's number counts its element's sites in the structure's order.", "Spin–orbit coupling is left out, which can move the gradients at and beside Te. In our tests it moved some heavy elements' by next to nothing, and Bi's in Bi₂Se₃ by over half.", "The remaining notes are on the crystal's structure and ground state.", "r²SCAN+rVV10 puts Cu's and Ag's filled d levels too high, so such a compound's gap is typically 0.6 to 1.1 eV too narrow, and can close."], "caution": "Some of these results are doubtful; see the notes after them.", "values": {"sites": {"K": {"Vzz_1e21_V_per_m2": -0.76, "asymmetry": 0.49, "Vzz_axis": "at 39° to its shortest bond (to Se)", "isotope": "39K", "quadrupole_coupling_size_MHz": 1.11, "highest_NQR_line_MHz": 0.58}, "Ag": {"Vzz_1e21_V_per_m2": -1.67, "asymmetry": 0.24}, "Te": {"Vzz_1e21_V_per_m2": 8.19, "asymmetry": 0.96}, "Se1": {"Vzz_1e21_V_per_m2": 18.7, "asymmetry": 0.75}, "Se2": {"Vzz_1e21_V_per_m2": -21.5, "asymmetry": 0.27}}}, "structure": {"cell": {"a": 15.723, "b": 4.18, "c": 7.746, "beta": 111.7}, "sites": [["K", "4i", 0.1392, 0, 0.573], ["Ag", "4i", 0.3121, 0, 0.02], ["Te", "2a", 0, 0, 0], ["Se", "4i", 0.1918, 0, 0.2041], ["Se", "4i", 0.4895, 0, 0.2443]], "relaxed_in": "r²SCAN+rVV10", "starting_structure": "a calculated one from the Alexandria database"}, "ground_state": {"method": "r²SCAN+rVV10", "program": "dft", "energy_above_hull_meV_per_atom": 43, "magnetic_order": "none"}, "notes_on_the_results": {"notes": ["At Ag, Te, Se1 and Se2, a coarser mesh of k-points may change the gradient by up to a quarter, or by 0.04 × 10²¹ V/m² where it is small.", "Where the asymmetry is near 1, Vzz's sign and axis say little.", "The remaining notes are on the crystal's structure and ground state.", "Spin–orbit coupling takes the ground state's density of states at the Fermi level from 0.10 to 0.12 per eV per atom."]}, "run_times": {"this_property": ["r²SCAN+rVV10 single point with electric field gradients, 2 runs (9 atoms): 32 s (972 k-points) and 47 s (1,760 k-points) on 16 vCPUs (Intel Xeon)."]}}